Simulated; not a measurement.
{"step": "BN* → B* + N*", "face": "Ir(211)", "about": "Part of a survey of atoms and small clusters of C, B, Si and P, some with N or O, which a precursor or co-reactant might leave in the thermal atomic layer deposition of Ir on itself. The slab was cut from the crystal at rev-vdW-DF2's lattice (a = 3.859 Å), and is 8.5 Å thick, with its lowest 50% of atoms held. It has (111) terraces three atoms wide, between (100) steps. In rev-vdW-DF2's tests of this slab with Cl, CO and an adatom, a finer k-mesh than the energies' moved an energy of adsorption by up to 0.008 eV (0.4%), a wider cell (where the site was the same) by 0.009 eV (0.5%), and more held layers by 0.02 eV (1.2%), where the percentages are of those energies' mean size.", "method": "Plane-wave PAW DFT in our DFT code. rev-vdW-DF2 made the structures and vibrations, from starts that learned potentials proposed, and r²SCAN+rVV10, optB88-vdW and RPBE are single points on those structures. optB88-vdW is close kin to rev-vdW-DF2, so their agreement shows little, and RPBE has no dispersion, so it binds large fragments too weakly. A star marks what is adsorbed. Each fragment is alone in its cell on a clean face, where a film that grows is crowded and rough. Energies are electronic, with no zero-point energy unless they say so. The slab is Ir72, with its lowest 36 atoms held, in a cell of 1.09 nm² by 22.5 Å, with a dipole correction. Its k-mesh is 2×2 shifted for structures and 3×3 shifted for energies, which are extrapolated from a Gaussian smearing of 0.2 eV. Each energy had a search for lower electronic states. rev-vdW-DF2's also tested for a magnet, and the other methods have spin only where it found one. Wavenumbers are with the slab held still, so by the reduced mass the stretch of a bond to one of its atoms is too low, by up to about half where that atom is much the lighter. Reactants and products are each at their lowest found, and apart, from runs that aren't among those timed here. Atoms count as bonded within 1.22 times the sum of their covalent radii plus 0.1 Å, and hollows of different stacking aren't told apart.", "search": "The learned potential PET-MAD began 18 scans and 40 guesses with the bonds half made, and refined the lowest, which it also tried at 24 other places. Another learned potential climbed from 32 copies of the lowest tops. DFT tried 3 of the lowest paths, and a lower one may exist. Moves between sites and conformers are taken to be faster than the step. One calculator jumped between all these structures, which is the likely cause of any warning on its trajectory's energy.", "known_errors": ["Against 15 barriers of small molecules on Ru, Rh, Ir and NiAl, derived from measurements (three are those of functionals that match molecular beams, one of them RPBE), the mean absolute error was 0.41 eV (46% of the mean size) in rev-vdW-DF2, 0.50 (55%) in r²SCAN+rVV10, 0.35 (39%) in optB88-vdW and 0.16 (18%) in RPBE. On average rev-vdW-DF2 put the 7 from the gas 0.56 eV (77%) too low, the 5 splittings on the surface 0.29 eV (31%) too low and the 3 recombinations 0.28 eV (22%) too high. In rev-vdW-DF2, 29 differences between them of over 0.2 eV (0.87 on average) were 58% off, and 86% had the right sign. So rev-vdW-DF2 missed our pass mark (0.2 eV and 25%, with differences under 50% off and 85% right in sign). RPBE met it. Trends between faces are barely tested. No measured case had a halogen, a precursor or a large ligand, or was on Mo or a silicide.", "No measured case had B, Si, P, a bare cluster or a C–C scission, and the error in an energy of formation grows with each atom.", "A random 162 steps were searched again on PET-MAD alone, about three times as hard and from another seed. In rev-vdW-DF2 its top was over 0.1 eV lower (about 14% of a typical barrier) in 24, and that much higher in 11. Only 10 of the lower ones were converged saddles that lead to the products, and those were at most 0.5 eV lower.", "As a test of the program alone, VASP made r²SCAN+rVV10 single points on the same structures for 1099 steps of smaller fragments without spin. Its barriers differed from our DFT code's by a mean 0.004 eV (0.6% of their mean size), and by at most 0.03."], "outcome": "The top is a saddle that was converged on DFT's forces, with a negative curvature along its mode. DFT relaxations from its two sides gave the structures before and after it. Those could stop at 0.05 eV/Å, so either may be a shelf and no true minimum.", "top_above_the_reactants_eV": {"rev-vdW-DF2": 1.28, "r²SCAN+rVV10": 1.29, "optB88-vdW": 1.28, "RPBE": 1.23, "range": "0.06 eV, 5% of their mean size (0.01 eV without RPBE)"}, "reaction_energy_eV": {"rev-vdW-DF2": -0.01, "r²SCAN+rVV10": -0.16, "optB88-vdW": 0.04, "RPBE": -0.13, "range": "0.20 eV, of values near zero (0.20 eV without RPBE)", "signs": "differ"}, "rates": {"about": "By transition-state theory, at kT/h over the highest in free energy of the top and the two sides, with no tunnelling, diffusion or count of equivalent paths. Where two fragments meet, a constant is per site, and is to be multiplied by both coverages. The adsorbate's atoms vibrate harmonically on a rigid slab, with imaginary modes and those under 50 cm⁻¹ raised to that, which understates the entropy of what is loosely bound.", "°C": [200, 300, 400], "forward": {"rev-vdW-DF2_zero_point_change_to_the_top_eV": -0.03, "rev-vdW-DF2_prefactor_over_the_top_at_300_°C_per_s": "6.0e+12", "log10_rate_constant_per_s": {"rev-vdW-DF2": [-0.6, 1.8, 3.4], "r²SCAN+rVV10": [-0.6, 1.8, 3.4], "optB88-vdW": [-0.5, 1.8, 3.5], "RPBE": [0.0, 2.3, 3.9], "range": [0.6, 0.5, 0.5], "range_without_RPBE": [0.1, 0.0, 0.1]}}, "backward": {"rev-vdW-DF2_zero_point_change_to_the_top_eV": -0.02, "rev-vdW-DF2_prefactor_over_the_top_at_300_°C_per_s": "5.3e+12", "log10_rate_constant_per_s": {"rev-vdW-DF2": [-0.9, 1.5, 3.2], "r²SCAN+rVV10": [-2.4, 0.2, 2.1], "optB88-vdW": [-0.3, 2.0, 3.6], "RPBE": [-1.6, 0.9, 2.7], "range": [2.1, 1.8, 1.5], "range_without_RPBE": [2.1, 1.8, 1.5]}}}, "in_rev-vdW-DF2": {"apart": {"BN*": "B to 3 Ir; N to 2 Ir", "B*": "B to 4 Ir", "N*": "N to 2 Ir"}, "along_the_path": {"before": {"eV_against_the_top_on_the_structures_mesh": -1.28, "parting_B1–N2_Å": 1.44, "bonded": "B to 3 Ir; N to 2 Ir"}, "top": {"eV_against_the_top_on_the_structures_mesh": 0.0, "parting_B1–N2_Å": 2.38, "bonded": "B to 3 Ir; N to 2 Ir"}, "after": {"eV_against_the_top_on_the_structures_mesh": -0.02, "parting_B1–N2_Å": 2.73, "bonded": "B to 3 Ir; N to 2 Ir"}}, "at_the_top": {"bonds_to_the_slab_Å": {"B1–Ir(s)": [2.03, 2.04, 2.06], "N2–Ir(s)": [1.86, 1.86]}, "bader_charge_e": -0.32, "bader_charges_e": {"B1": 0.42, "N2": -0.74}, "work_function_eV": {"clean": 5.53, "with_it": 5.64}, "d_band_centre_of_the_bonded_atoms_when_clean_eV": -2.1, "largest_move_of_a_slab_atom_Å": 0.18, "wavenumbers_cm-1": "165i 365 460 542 551 597", "structure_Å": "B1 0.00 0.00 0.09; N2 -1.33 -1.63 1.18; Ir(s) -1.30 0.67 -1.33; Ir(s) 0.92 -1.14 -1.33; Ir(s) 1.23 1.51 -0.58; Ir(s) -0.48 -2.92 0.14; Ir(s) -2.76 -1.06 0.14"}}, "run_times": ["a search for a fragment's poses with the learned potential PET-MAD (74 atoms): 84 s on 16 vCPUs (AMD EPYC).", "a search for a step's saddles with the learned potential PET-MAD (74 atoms): 836 s on 16 vCPUs (Intel Xeon).", "rev-vdW-DF2 search for a saddle and its ends in our DFT code, with the learned potential PET-MAD choosing the steps, 2 runs (74 atoms): 347 to 1,286 s each on 16 vCPUs (AMD EPYC, Intel Xeon).", "rev-vdW-DF2 relaxation of a slab in our DFT code (72 atoms): 37 s on 16 vCPUs (AMD EPYC).", "rev-vdW-DF2 single point on a slab in our DFT code, with a search for lower electronic states, 3 runs (72 to 74 atoms): 26 to 317 s each on 16 vCPUs (AMD EPYC).", "r²SCAN+rVV10 single point on a slab in our DFT code, with a search for lower electronic states, 2 runs (72 to 74 atoms): 152 to 165 s each on 16 vCPUs (AMD EPYC).", "optB88-vdW single point on a slab in our DFT code, with a search for lower electronic states, 2 runs (72 to 74 atoms): 40 to 133 s each on 16 vCPUs (AMD EPYC, Intel Xeon).", "RPBE single point on a slab in our DFT code, with a search for lower electronic states, 2 runs (72 to 74 atoms): 34 to 47 s each on 16 vCPUs (AMD EPYC).", "searches for saddles and their ends with a learned potential, and not DFT (74 atoms): 21 s on one shared H100.", "rev-vdW-DF2 force constants of an adsorbate by finite differences in our DFT code (74 atoms): 188 s on 16 vCPUs (AMD EPYC)."]}